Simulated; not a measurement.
{"formula": "Hf4Nb2C3S3", "space_group": "C2/c", "property": "plasma frequency and Fermi velocity", "method": {"name": "r²SCAN", "program": "The DFT code and BoltzTraP2 26.3.1", "known_error": "In our tests on 28 metals, its plasma frequencies missed the measured ones by 13% in the median and were mostly too high, most of all in the magnets Fe and FeSn, at 1.7 and 2.6 times the measured."}, "notes": ["BoltzTraP2 interpolated the bands from 3634 irreducible k-points. The sums over the Fermi surface are at 300 K, without spin–orbit coupling. The plasma frequency is Drude's, unscreened. All electrons are taken to have one mean free path λ, which isn't calculated. Correlations that make electrons heavier are left out."], "values": {"plasma_frequency_eV": 3.88, "rms_fermi_velocity_1e5_m_per_s": 4.84, "resistivity_times_mean_free_path_1e-16_ohm_m2": 17.1, "lowest_plasma_frequency_eV": 2.32, "highest_plasma_frequency_eV": 4.61, "resistivity_times_mean_free_path_along_best_axis_1e-16_ohm_m2": 12.4, "resistivity_times_mean_free_path_along_worst_axis_1e-16_ohm_m2": 38.2}, "structure": {"cell": {"a": 10.086, "b": 5.842, "c": 12.277, "beta": 105.85}, "sites": [["Hf", "8f", 0.1165, 0.0847, 0.1006], ["Hf", "8f", 0.2173, 0.0824, 0.3994], ["Nb", "8f", 0.0517, 0.4178, 0.9082], ["C", "4c", 0.25, 0.25, 0], ["C", "8f", 0.0851, 0.2445, 0.5001], ["S", "4e", 0, 0.909, 0.25], ["S", "8f", 0.1627, 0.4201, 0.25]], "relaxed_in": "r²SCAN", "starting_structure": "a calculated one from the Open Quantum Materials Database"}, "ground_state": {"method": "r²SCAN", "program": "dft", "energy_above_hull_meV_per_atom": 3, "magnetic_order": "none"}, "notes_on_the_results": {"notes": ["The plasma frequency is 4.61 eV along a, 4.32 along b and 2.32 normal to the ab plane, with a root mean square of 3.88. On their own k-mesh, these sums have 0.36 states per eV and atom at the Fermi level.", "The resistivity times λ is 12.4 × 10⁻¹⁶ Ω m² along a, 14.5 along b and 38.2 normal to the ab plane, with a harmonic mean of 17.1."]}, "run_times": {"this_property": ["r²SCAN single point with band energies, 13 runs (24 atoms, 144 k-points): from 17 s (bands at 72 k-points) to 5.4 min (bands at 909 k-points) on 16 vCPUs, summing to 22 min.", "BoltzTraP2, band interpolation and Boltzmann transport, 4 runs (24 atoms): from 4 s (7 bands, 72 irreducible k-points) to 14 s (8 bands, 1,214 irreducible k-points) on 4 vCPUs (AMD EPYC), summing to 29 s.", "BoltzTraP2, band interpolation and Boltzmann transport (24 atoms, 8 bands, 3,634 irreducible k-points): 45 s on 32 vCPUs (AMD EPYC).", "Together these used 6.4 vCPU-hours."]}}